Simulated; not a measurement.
{"formula": "Sr3GaN3", "space_group": "P6_3/m", "property": "point defect", "of": {"defect": "Ga vacancy"}, "method": {"name": "HSE06 supercell at one k-point, with the atoms held where r²SCAN left them after a search in PBEsol, and corrected for its size", "program": "VASP 6.6.1, with our DFT code for the band gap and the permittivities, and pydefect 0.10.1 for the correction"}, "notes": ["Charges from +3 to −3 were calculated, in a supercell of 84 atoms whose images lie 10.8 Å apart. There, at one mean-value k-point, away from Γ, VASP relaxed 39 defect structures with PBEsol, and then, with r²SCAN, the best at each charge that the defect held. A relaxation stops, often at its first step in the second functional, once it is predicted to gain under 4 meV more in the first or 8 meV in the second, and that gain is counted. One that runs out of steps may have up to 50 meV left. The size correction (after Kumagai and Oba) uses a static permittivity of 13.7 to 14.3 by axis.", "At a charge of −1 or above, the vacancy's holes can bond the anions around it in many ways. So further starting structures brought those anions together, or moved one towards the empty site. The most promising new structures, if any, were also relaxed in r²SCAN, and count where it finds them clearly lower. A still lower one isn't ruled out.", "Only the nearest neighbours are listed, so longer bonds may be left out."], "caution": "Some of these results are doubtful; see the notes after them.", "values": {"host_band_gap_eV": 1.42, "stable_charges": [3, 2, 1, 0], "transition_levels": [{"charges": "+3/+2", "above_valence_band_eV": null, "below_conduction_band_eV": null}, {"charges": "+2/+1", "above_valence_band_eV": null, "below_conduction_band_eV": null}, {"charges": "+1/0", "above_valence_band_eV": null, "below_conduction_band_eV": null}]}, "structure": {"cell": {"a": 7.57, "c": 5.408}, "sites": [["Sr", "6h", 0.358, 0.0719, 0.25], ["Ga", "2c", "1/3", "2/3", 0.25], ["N", "6h", 0.0956, 0.693, 0.25]], "relaxed_in": "r²SCAN", "starting_structure": "a measured one from the Crystallography Open Database"}, "ground_state": {"method": "r²SCAN", "program": "our DFT code", "energy_above_hull_meV_per_atom": 0, "magnetic_order": "none"}, "notes_on_the_results": {"notes": ["VASP then ran HSE06 on four of the defect's structures and on the perfect cell, with the atoms held. Those are the states that were stable in r²SCAN or might become so, and the hybrid hasn't tested any other charge. The valence-band top is the perfect cell's highest level, moved by r²SCAN's step from its k-point to the true top, and the gap of 1.4 eV is HSE06's by our DFT code.", "A carrier is widely spread in the hybrid. In so small a cell its exchange with itself and the size correction then make its level too deep, so that isn't settled.", "As the Fermi level rises through the gap, the defect's charge goes from +3 to +2, then +1, then 0. (+3/+2) isn't settled, and came out 0.82 eV above the valence-band top and 0.60 eV below the conduction-band bottom. (+2/+1) isn't settled, and came out 1.35 eV above the valence-band top and 0.07 eV below the conduction-band bottom. (+1/0) is shallow: no deeper state of its electron was found, and a hydrogen-like model with a calculated band mass of 0.24 free-electron masses binds it by roughly 0.017 eV. No negative state was found to be stable in the gap.", "Counting from the valence-band top, the study from r²SCAN's energies, in the same gap, has (+3/+2) at 0.91 eV; (+2/+1) not settled; (+1/0) not settled. Not all of that study's levels are settled.", "At a charge of +1, one N atom nearby moves 2.5 Å, into the empty site, and then has 2 N at 1.32 Å. At a charge of +2, with one unpaired electron and 32% of the atoms' spin on two Sr, one N atom nearby moves 2.2 Å, into the empty site, and then has 2 N at 1.32 Å. At a charge of +3, one N atom nearby moves 2.1 Å, into the empty site, and then has 2 N at 1.31 Å.", "At a charge of +1 a carrier has a wide orbital, which in so small a cell gains up to 0.08 eV too much by exchange with itself, so it may be bound that much less.", "The remaining notes are on the crystal's structure and ground state.", "At its size, the gap in r²SCAN is typically 20 to 40% too narrow, by our tests, and can be under half the real one."], "on_the_method": {"known_error": "This sort of defect wasn't checked systematically, but donors' levels deeper than 0.1 eV were 0.3 eV from measured ones on average, and anion vacancies' 0.5 eV."}}, "run_times": {"this_property": ["Our DFT code, r²SCAN single point (14 atoms, 45 k-points): 5 s on 4 vCPUs (Intel Xeon 6975P-C).", "Our DFT code, HSE06 single point with band energies (14 atoms, 80 k-points, bands at 1 k-point): 49 s on 16 vCPUs (AMD EPYC).", "Our DFT code, r²SCAN single point with band energies (14 atoms, 96 k-points, bands at 4 k-points): 10 s on 4 vCPUs (AMD EPYC).", "Our DFT code, r²SCAN DFPT Γ-point phonons, permittivity and Born charges with their ground state (14 atoms, 96 k-points, further k-points of its own for the field's response): 2.0 min on 4 vCPUs (AMD EPYC 9R45).", "pydefect, finite-size charge corrections, 55 runs: 2 to 5 s each on 4 vCPUs, summing to 2.2 min.", "Its runs, timed or not, include those on the perfect crystal, and the semilocal search for the defect's structures."]}}